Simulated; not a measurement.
{"material": "Sb(0001) on TiAl-ended Ti₃AlC(001) (antiperovskite structure)", "family": "metal films on ceramics with which they would react", "design": {"metal": "Sb(0001)", "substrate": "Ti3AlC(001):TiAl"}, "interface": "Sb(0001) on TiAl-ended Ti₃AlC(001) (antiperovskite structure)", "metal_structure": "α-arsenic", "model": "A clean film on a clean face, at 0 K. It is strained to a common cell with at least six of its atoms to a layer, and never to a smaller one or a multiple of that, even where the two lattices match, so it usually meets the face at many different sites. The work of adhesion is the work to part them, or twice the metal's surface energy if that is less. The contact angle follows from it by the Young–Dupré equation.", "method": "r²SCAN+rVV10 with PAW at 450 eV, in the DFT code. The learned potential PET-MAD searched for the face's reconstruction and the film's placing, and DFT relaxed the lowest that it found, with the ceramic's lower half held and the film's outer layers rigid. There is no dipole correction. Each material's crystal and surface energy, and an insulator's band edges, were calculated once beforehand, and aren't among this design's timed runs.", "check_against_measurements": {"summary": "This method failed its check. On 45 pairs that would react, changes in the work of adhesion were 1.3 J/m² from those of liquid drops, mostly read at second hand, where 0.45 was allowed and predicting none gives 0.94. Under half of the large changes had the right sign. The drops' works were divided by 0.78, for temperature. A real drop lies on the products of its reaction, while this film lies on the unreacted crystal. The angle was not scored, and the height and any barrier are unchecked.", "properties": {}}, "known_limit": "The work to part is the strained film's, while the metal's surface energy is the unstrained one. The contact angle, the cap on the work of adhesion and any interface energy therefore mix the two, and may be biased where the strain changes the film's area by over 5%, as it does in this cell. The size of that bias wasn't calculated.", "warnings": ["This face's ending names its highest atoms, or an ionic crystal's highest cation, which needn't make up its whole outer plane.", "To fit the cell, the film is strained by over 7% in one direction, far more than a thick film would hold. The work to part is that strained film's, while the metal's surface energy, which sets the contact angle and caps the work of adhesion, is the unstrained one."], "caution": "Some of these results are doubtful; see the notes after them.", "work_of_adhesion_J_per_m2": 0.6, "work_to_part_J_per_m2": 1.43, "work_to_part_before_sides_relax_J_per_m2": 1.88, "work_to_part_by_PET_MAD_J_per_m2": 1.05, "given_back_as_sides_relax_J_per_m2": {"film": 0.42, "ceramic": 0.04}, "contact_angle_degrees": 0, "metal_surface_energy_J_per_m2": 0.3, "ceramic_surface_energy_mean_of_both_faces_J_per_m2": 2.25, "first_layer_above_highest_ceramic_atom_angstrom": 2.26, "first_layer_to_nearest_ceramic_atom": {"Sb–Ti": {"least_angstrom": 2.79, "mean_angstrom": 2.87, "film_atoms": 9, "film_atoms_near_the_least": 8, "near_means_within_angstrom": 0.35}, "Sb–Al": {"least_angstrom": 2.72, "mean_angstrom": 3.04, "film_atoms": 9, "film_atoms_near_the_least": 6, "near_means_within_angstrom": 0.35}, "Sb–C": {"least_angstrom": 4.27, "mean_angstrom": 4.72, "film_atoms": 9, "film_atoms_near_the_least": 2, "near_means_within_angstrom": 0.35}}, "in_the_top_angstrom_of_a_cell_of_the_bare_face": "1 Ti and 1 Al", "area_angstrom2": 138.5, "film_principal_strains": [0.0466, -0.0937], "angle_as_laid_between_film_shortest_in_plane_bond_and_face_shortest_repeat_degrees": 18.4, "k_mesh": [3, 2, 1], "crystals": ["Ti₃AlC is indexed in Pm-3m, with a = 4.160 Å, as DFT relaxed it. It started from the Materials Project's entry mp-3271, which PET-MAD relaxed first.", "Sb is indexed in R-3m, with a = 4.328 Å, c = 11.344 Å, as DFT relaxed it. It started from the Crystallography Open Database's entry 9009655, which PET-MAD relaxed first."], "structure_relaxed_by_PET_MAD": {"cell_angstrom": [[-8.321, 8.321, 0.0], [-4.16, -12.481, 0.0], [0.0, 0.0, 29.092]], "elements": ["Ti", "Ti", "Ti", "Ti", "Ti", "Ti", "Ti", "Ti", "Al", "Al", "Al", "Al", "Al", "Al", "Al", "Al", "Ti", "Ti", "Ti", "Ti", "Ti", "Ti", "Ti", "Ti", "Ti", "Ti", "Ti", "Ti", "Ti", "Ti", "Ti", "Ti", "C", "C", "C", "C", "C", "C", "C", "C", "Ti", "Ti", "Ti", "Ti", "Ti", "Ti", "Ti", "Ti", "Al", "Al", "Al", "Al", "Al", "Al", "Al", "Al", "Ti", "Ti", "Ti", "Ti", "Ti", "Ti", "Ti", "Ti", "Ti", "Ti", "Ti", "Ti", "Ti", "Ti", "Ti", "Ti", "C", "C", "C", "C", "C", "C", "C", "C", "Sb", "Sb", "Sb", "Sb", "Sb", "Sb", "Sb", "Sb", "Sb", "Sb", "Sb", "Sb", "Sb", "Sb", "Sb", "Sb", "Sb", "Sb", "Sb", "Sb", "Sb", "Sb", "Sb", "Sb", "Sb", "Sb", "Sb", "Sb", "Sb", "Sb", "Sb", "Sb", "Sb", "Sb", "Sb", "Sb", "Sb", "Sb", "Sb", "Sb", "Sb", "Sb", "Sb", "Sb", "Sb", "Sb", "Sb", "Sb", "Sb", "Sb", "Sb", "Sb", "Sb", "Sb"], "positions_angstrom": [[-6.358, -6.26, 11.895], [-6.249, -2.082, 11.871], [-6.241, 2.122, 11.902], [-10.351, -2.026, 11.926], [-1.986, -6.274, 11.945], [-2.075, -2.072, 11.822], [-2.071, 2.092, 11.862], [-6.243, 6.16, 11.877], [-8.333, -4.133, 11.743], [-8.265, 0.017, 11.667], [-8.34, 4.179, 11.661], [-4.171, -8.323, 11.797], [-4.148, -4.147, 11.755], [-4.158, -0.009, 11.727], [-4.17, 4.132, 11.7], [-0.006, -0.005, 11.778], [-6.232, -4.167, 9.831], [-6.224, -0.001, 9.811], [-6.231, 4.161, 9.811], [-10.424, -0.004, 9.833], [-2.093, -4.17, 9.831], [-2.079, 0.002, 9.84], [-6.224, -8.32, 9.836], [-10.409, -4.157, 9.781], [-8.324, -6.227, 9.825], [-8.327, -2.093, 9.819], [-8.329, 2.07, 9.819], [-4.158, -10.407, 9.83], [-4.17, -6.244, 9.795], [-4.165, -2.092, 9.845], [-4.162, 2.074, 9.811], [-8.322, 6.249, 9.825], [-6.246, -6.243, 9.824], [-6.245, -2.087, 9.818], [-6.244, 2.08, 9.822], [-10.401, -2.079, 9.83], [-2.089, -6.247, 9.844], [-2.084, -2.082, 9.795], [-2.076, 2.081, 9.814], [-6.242, 6.243, 9.819], [-6.241, -6.24, 7.746], [-6.241, -2.08, 7.746], [-6.241, 2.08, 7.746], [-10.401, -2.08, 7.746], [-2.08, -6.24, 7.746], [-2.08, -2.08, 7.746], [-2.08, 2.08, 7.746], [-6.241, 6.241, 7.746], [-8.321, -4.16, 7.746], [-8.321, 0.0, 7.746], [-8.321, 4.16, 7.746], [-4.16, -8.321, 7.746], [-4.16, -4.16, 7.746], [-4.16, 0.0, 7.746], [-4.16, 4.16, 7.746], [0.0, 0.0, 7.746], [-6.241, -4.16, 5.813], [-6.241, -0.0, 5.813], [-6.241, 4.16, 5.813], [-10.401, -0.0, 5.813], [-2.08, -4.16, 5.813], [-2.08, -0.0, 5.813], [-6.241, -8.321, 5.813], [-10.401, -4.16, 5.813], [-8.321, -6.24, 5.815], [-8.321, -2.08, 5.815], [-8.321, 2.08, 5.815], [-4.16, -10.401, 5.815], [-4.16, -6.24, 5.815], [-4.16, -2.08, 5.815], [-4.16, 2.08, 5.815], [-8.321, 6.241, 5.815], [-6.24, -6.24, 5.5], [-6.24, -2.08, 5.5], [-6.24, 2.08, 5.5], [-10.401, -2.08, 5.5], [-10.401, 2.08, 5.5], [-2.08, -2.08, 5.5], [-6.24, -10.401, 5.5], [-10.401, -6.24, 5.5], [-16.661, -10.297, 13.785], [-13.398, -1.842, 14.41], [-13.435, -12.957, 14.196], [-14.728, -6.083, 14.589], [-10.312, -4.259, 13.815], [-18.793, -7.416, 14.457], [-11.884, -8.922, 14.288], [-16.142, 1.037, 14.353], [-17.582, -3.295, 14.283], [-14.088, -10.452, 15.426], [-11.079, -2.421, 15.946], [-19.415, -5.0, 15.907], [-12.307, -6.575, 15.927], [-16.553, 3.439, 15.949], [-16.424, -7.976, 16.006], [-17.773, -0.836, 15.992], [-13.838, 0.477, 16.039], [-15.246, -3.643, 15.968], [-14.026, 3.065, 18.3], [-15.413, -1.095, 18.3], [-11.253, 0.292, 18.3], [-16.8, -5.256, 18.3], [-12.64, -3.869, 18.3], [-8.479, -2.482, 18.3], [-14.026, -8.029, 18.3], [-9.866, -6.642, 18.3], [-11.253, -10.803, 18.3], [-15.876, -9.878, 19.81], [-13.102, -1.557, 19.81], [-13.102, -12.652, 19.81], [-14.489, -5.718, 19.81], [-10.328, -4.331, 19.81], [-18.649, -7.105, 19.81], [-11.715, -8.491, 19.81], [-15.876, 1.216, 19.81], [-17.262, -2.944, 19.81], [-13.564, -10.34, 22.081], [-10.791, -2.02, 22.081], [-19.111, -4.793, 22.081], [-12.177, -6.18, 22.081], [-16.338, 3.528, 22.081], [-16.338, -7.567, 22.081], [-17.725, -0.633, 22.081], [-13.564, 0.754, 22.081], [-14.951, -3.406, 22.081], [-14.026, 3.065, 23.592], [-15.413, -1.095, 23.592], [-11.253, 0.292, 23.592], [-16.8, -5.256, 23.592], [-12.64, -3.869, 23.592], [-8.479, -2.482, 23.592], [-14.026, -8.029, 23.592], [-9.866, -6.642, 23.592], [-11.253, -10.803, 23.592]]}, "structure_relaxed_by_DFT": {"cell_angstrom": [[-8.321, 8.321, 0.0], [-4.16, -12.481, 0.0], [0.0, 0.0, 29.092]], "elements": ["Ti", "Ti", "Ti", "Ti", "Ti", "Ti", "Ti", "Ti", "Al", "Al", "Al", "Al", "Al", "Al", "Al", "Al", "Ti", "Ti", "Ti", "Ti", "Ti", "Ti", "Ti", "Ti", "Ti", "Ti", "Ti", "Ti", "Ti", "Ti", "Ti", "Ti", "C", "C", "C", "C", "C", "C", "C", "C", "Ti", "Ti", "Ti", "Ti", "Ti", "Ti", "Ti", "Ti", "Al", "Al", "Al", "Al", "Al", "Al", "Al", "Al", "Ti", "Ti", "Ti", "Ti", "Ti", "Ti", "Ti", "Ti", "Ti", "Ti", "Ti", "Ti", "Ti", "Ti", "Ti", "Ti", "C", "C", "C", "C", "C", "C", "C", "C", "Sb", "Sb", "Sb", "Sb", "Sb", "Sb", "Sb", "Sb", "Sb", "Sb", "Sb", "Sb", "Sb", "Sb", "Sb", "Sb", "Sb", "Sb", "Sb", "Sb", "Sb", "Sb", "Sb", "Sb", "Sb", "Sb", "Sb", "Sb", "Sb", "Sb", "Sb", "Sb", "Sb", "Sb", "Sb", "Sb", "Sb", "Sb", "Sb", "Sb", "Sb", "Sb", "Sb", "Sb", "Sb", "Sb", "Sb", "Sb", "Sb", "Sb", "Sb", "Sb", "Sb", "Sb"], "positions_angstrom": [[-6.414, -6.27, 11.914], [-6.258, -2.082, 11.872], [-6.188, 2.105, 11.878], [-10.377, -2.037, 11.976], [-1.896, -6.277, 11.966], [-2.058, -2.081, 11.897], [-2.069, 2.064, 11.904], [-6.201, 6.181, 11.899], [-8.334, -4.128, 11.718], [-8.27, -0.03, 11.675], [-8.338, 4.153, 11.71], [-4.184, -8.284, 11.773], [-4.185, -4.126, 11.687], [-4.167, -0.015, 11.749], [-4.156, 4.119, 11.728], [0.03, 0.004, 11.793], [-6.266, -4.167, 9.815], [-6.218, -0.005, 9.811], [-6.255, 4.152, 9.803], [-10.41, -0.0, 9.847], [-2.066, -4.168, 9.813], [-2.072, 0.002, 9.846], [-6.226, -8.319, 9.819], [-10.408, -4.157, 9.805], [-8.334, -6.252, 9.807], [-8.327, -2.066, 9.804], [-8.317, 2.064, 9.809], [-4.159, -10.401, 9.844], [-4.163, -6.231, 9.809], [-4.162, -2.093, 9.828], [-4.155, 2.083, 9.799], [-8.323, 6.244, 9.841], [-6.25, -6.245, 9.835], [-6.246, -2.087, 9.813], [-6.236, 2.075, 9.822], [-10.409, -2.079, 9.86], [-2.088, -6.242, 9.851], [-2.084, -2.079, 9.821], [-2.08, 2.082, 9.834], [-6.249, 6.239, 9.823], [-6.241, -6.24, 7.746], [-6.241, -2.08, 7.746], [-6.241, 2.08, 7.746], [-10.401, -2.08, 7.746], [-2.08, -6.24, 7.746], [-2.08, -2.08, 7.746], [-2.08, 2.08, 7.746], [-6.241, 6.241, 7.746], [-8.321, -4.16, 7.746], [-8.321, 0.0, 7.746], [-8.321, 4.16, 7.746], [-4.16, -8.321, 7.746], [-4.16, -4.16, 7.746], [-4.16, 0.0, 7.746], [-4.16, 4.16, 7.746], [0.0, 0.0, 7.746], [-6.241, -4.16, 5.813], [-6.241, 0.0, 5.813], [-6.241, 4.16, 5.813], [-10.401, 0.0, 5.813], [-2.08, -4.16, 5.813], [-2.08, 0.0, 5.813], [-6.241, -8.321, 5.813], [-10.401, -4.16, 5.813], [-8.321, -6.24, 5.815], [-8.321, -2.08, 5.815], [-8.321, 2.08, 5.815], [-4.16, -10.401, 5.815], [-4.16, -6.24, 5.815], [-4.16, -2.08, 5.815], [-4.16, 2.08, 5.815], [-8.321, 6.241, 5.815], [-6.24, -6.24, 5.5], [-6.24, -2.08, 5.5], [-6.24, 2.08, 5.5], [-10.401, -2.08, 5.5], [-10.401, 2.08, 5.5], [-2.08, -2.08, 5.5], [-6.24, -10.401, 5.5], [-10.401, -6.24, 5.5], [-16.656, -10.249, 13.574], [-13.17, -1.524, 14.275], [-13.294, -12.278, 14.28], [-14.503, -5.626, 14.629], [-10.159, -4.229, 13.855], [-18.506, -6.905, 14.626], [-11.098, -7.628, 14.258], [-15.782, 1.426, 14.545], [-17.406, -2.678, 14.324], [-13.513, -9.098, 14.362], [-10.696, -1.913, 15.624], [-19.215, -4.441, 15.929], [-12.099, -5.701, 16.136], [-16.318, 3.909, 15.983], [-16.064, -7.688, 15.971], [-17.52, -0.302, 16.14], [-13.453, 0.768, 16.044], [-15.104, -3.184, 15.933], [-13.756, 3.617, 18.3], [-15.143, -0.543, 18.3], [-10.982, 0.844, 18.3], [-16.53, -4.704, 18.3], [-12.369, -3.317, 18.3], [-8.209, -1.93, 18.3], [-13.756, -7.477, 18.3], [-9.596, -6.09, 18.3], [-10.982, -10.251, 18.3], [-15.605, -9.326, 19.81], [-12.831, -1.006, 19.81], [-12.831, -12.1, 19.81], [-14.218, -5.166, 19.81], [-10.058, -3.779, 19.81], [-18.379, -6.553, 19.81], [-11.445, -7.94, 19.81], [-15.605, 1.768, 19.81], [-16.992, -2.392, 19.81], [-13.294, -9.789, 22.081], [-10.52, -1.468, 22.081], [-18.841, -4.242, 22.081], [-11.907, -5.628, 22.081], [-16.067, 4.079, 22.081], [-16.067, -7.015, 22.081], [-17.454, -0.081, 22.081], [-13.294, 1.306, 22.081], [-14.68, -2.855, 22.081], [-13.756, 3.617, 23.591], [-15.143, -0.543, 23.591], [-10.982, 0.844, 23.591], [-16.53, -4.704, 23.591], [-12.369, -3.317, 23.591], [-8.209, -1.93, 23.591], [-13.756, -7.477, 23.591], [-9.596, -6.09, 23.591], [-10.982, -10.251, 23.591]]}, "work_of_adhesion_is_capped": "The calculated work to part is larger than the metal's own work of cohesion, so the work of adhesion is the latter. The work to part is the interface's, and a margin of under about 0.1 J/m² doesn't settle which would break first.", "notes_on_the_results": {"warnings": ["The first layer's atoms have moved sideways against one another by 0.6 Å in rms, so that layer has turned or rearranged under the rest of the film, and the results are for that structure. In PET-MAD this placing takes 1.05 J/m² to part, against a median of 1.05 for all 16.", "By PET-MAD's energies of known phases, these two would react, by 0.18 eV an atom. This is their contact before any new phase has grown."]}, "run_times": ["search of a film's placings with PET-MAD (134 atoms): 100 s on 16 vCPUs (AMD EPYC).", "r²SCAN+rVV10 relaxation of a slab, 5 runs (54 to 134 atoms): 26 to 2,560 s each on 16 vCPUs (AMD EPYC, Intel Xeon)."]}